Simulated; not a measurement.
{"formula": "TiRuIr2", "space_group": "P4/mmm", "property": "Bader charges", "method": {"name": "r²SCAN, with Bader's analysis of the density", "program": "our DFT code", "known_error": "In our tests on over 100 crystals, our DFT code's and VASP's mean charges of an element differed by 0.01 e in the median, and by about 0.3 e at most, in perchlorates, where our DFT code's match a calculation with all the electrons."}, "notes": ["A Bader charge is not an oxidation state: in a salt it's usually smaller, and in an alloy it also counts how the atoms share the space.", "Our own script averages the atoms' charges, and gives any maximum of the density on a bond between two like atoms of a non-metal or metalloid to those atoms.", "Electrons between the atoms, as in an electride, count as an atom's unless the density has a maximum there.", "The values leave out spin–orbit coupling."], "values": {"mean_charges_e": {"Ti": 1.59, "Ru": -0.13, "Ir": -0.73}, "mean_basin_volumes_Å3": {"Ti": 8.4, "Ru": 14.5, "Ir": 16.9}}, "structure": {"cell": {"a": 3.849, "c": 3.831}, "sites": [["Ti", "1a", 0, 0, 0], ["Ru", "1c", 0.5, 0.5, 0], ["Ir", "2e", 0, 0.5, 0.5]], "relaxed_in": "r²SCAN", "starting_structure": "a calculated one from the Alexandria database"}, "ground_state": {"method": "r²SCAN", "program": "our DFT code", "energy_above_hull_meV_per_atom": 53, "magnetic_order": "none"}, "run_times": {"this_property": ["Our DFT code, r²SCAN single point with Bader charges (4 atoms, 3,456 k-points): 28 s on 4 vCPUs (Intel Xeon)."]}}